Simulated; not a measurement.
{"property": "adsorption energy", "adsorbate": "CCTBA", "adsorbate_name": "dicobalt hexacarbonyl tert-butylacetylene", "adsorbate_formula": "C12H10Co2O6", "surface": "Ir(111), with a quarter layer of O in fcc hollows (2×2)", "series": ["Adsorption of CCTBA on metals with adsorbed O, changing the metal, with its usual cover of O"], "definition": "The energy of the slab with one adsorbate, less those of the relaxed clean slab and the free adsorbate, so that a negative one means binding. It has no zero-point, thermal or spin–orbit term.", "method": "Plane-wave PAW DFT, with a dipole correction and Gaussian smearing of 0.2 eV, extrapolated to none. r²SCAN+rVV10 relaxed the slabs at a cutoff of 570 eV with a shifted 2×2 mesh, and their energies are single points with a shifted 3×3 mesh. rev-vdW-DF2 and vdW-DF2 each relaxed the lowest structure and its references again, with no search of its own (so a looser form may be lower in it) and with the slab scaled to its own lattice, at 510 eV (570 for vdW-DF2). The free adsorbate is in a box, at Γ with 0.01 eV of smearing, relaxed from a conformer that the learned potential OrbMol chose. The DFT code's cutoffs are the middle of a smooth edge, and its single points have its search for lower electronic states. The slab's runs have no spin, and that with the adsorbate was tested for a magnetic state.", "slab": "The slab was cut from the bulk crystal, with 4 atomic layers. The lowest 2 are held at the bulk's places. Its cell has 64 Ir and 4 O, and one adsorbate on one side, which is 0.98 per nm².", "search": "The learned potential PET-MAD with D3 and another learned potential proposed poses from 240 starts and 64 further moves. DFT took a few steps in 13 trials, and went on to relax 5. The search was for the whole molecule, and didn't look for its reactions, whose products may lie much lower. A further search with PET-MAD, from 80 more starts, let the molecule's ligands slip on its metal, and DFT's trials include its best whole poses. Starts were put in contact, so a barrier may lie between the gas and a structure here.", "known_errors": "This sort of face wasn't checked against measurements. On others r²SCAN+rVV10 mostly bound small adsorbates too strongly, with mean errors of 23% for atoms, radicals and CO on bare metals, 31% for other molecules there and 41% on bare conducting compounds. Against the RPA on its own structures, on Cu, Ru, Mo and TiN, r²SCAN+rVV10 bound molecules more strongly by 0.42 eV on average (44%, in 38 cases), and atoms and radicals by 0.45 eV (12%, in 17). rev-vdW-DF2 did so by 21% and 13%. In 70 random cases, two searches that were at least as thorough as this one differed by over 0.05 eV in five (by up to 1.2 eV, or about 50%), and in a sixth only one of them found a minimum with the molecule whole. So a lower structure is missed in a few per cent or more. In 25 cases, 1.3 to 2 times the area moved the energy by 0.02 eV on average (1%), and 0.19 at most. On ten metallic faces two more held layers moved CO's and O's energies by 0.06 eV on average (2%), and by 0.13 at most. ", "notes": ["A ligand has slipped or loosened, so that 9 of the molecule's 10 Co–C bonds are still near a normal length."], "adsorption_energy_eV": {"r²SCAN+rVV10": -1.9, "rev-vdW-DF2": -1.34, "vdW-DF2": -0.24}, "agreement": "The 3 functionals agree on the sign. They span 1.66 eV, or 87% of r²SCAN+rVV10's value.", "lower_product_from_another_start": {"about": "So in r²SCAN+rVV10 the whole adsorbate is at best metastable. The barrier to this wasn't calculated and may be high, and other products may lie lower.", "binding": "It is split into C10H10Co2O4 (bonded to the surface's Ir), CO (bonded to the surface's Ir and O) and CO2 (with O from the slab, with no bond to the surface). Within the adsorbate 3 Co–C bonds opened and 1 Co–C bond formed. Within the slab 5 Ir–O bonds opened.", "energy_from_the_same_zero_eV": {"r²SCAN+rVV10": -5.17, "rev-vdW-DF2": -4.56, "vdW-DF2": -2.42}}, "in_r²SCAN+rVV10": {"geometry": {"about": "A bond here is a distance within 0.4 Å of the sum of two covalent radii, or 0.3 Å with H.", "binding": "3 of its C are each bonded to 1 Ir of the surface. Within the adsorbate 1 Co–H bond formed.", "bonds_to_the_surface": {"adsorbate C (which had bonds to 1 C, 1 H and 2 Co) to surface Ir": {"ang": [2.01], "bond_index_ICOBI": [0.6]}, "adsorbate C (which had bonds to 1 Co and 1 O) to surface Ir (which had 1 O among its neighbours)": {"ang": [2.05, 2.09], "bond_index_ICOBI": [0.57, 0.54]}}, "height_of_its_lowest_C_over_the_outermost_O_ang": 0.89, "its_most_changed_bonds_free_and_adsorbed_ang": {"Co–Co": [[2.445, 2.7]], "Co–C": [[1.94, 2.134], [1.966, 2.114], [1.749, 1.875], [1.944, 2.055]], "C–H": [[1.078, 1.268], [1.092, 1.086], [1.091, 1.093], [1.09, 1.092]]}, "largest_move_in_the_slab_but_for_H_ang": {"Ir": 0.24}, "shortest_distance_to_its_periodic_images_ang": 3.18}, "parts_of_the_energy_eV": {"straining_the_slab": 0.71, "straining_the_adsorbate": 3.58, "between_its_periodic_images_without_the_slab": -0.09, "joining_the_two_in_those_shapes": -6.1}, "rVV10's_term_within_the_whole_eV": -1.49, "bader_charges_e": {"net_on_the_adsorbate's_atoms": -0.13, "at_its_closest_bonds_before_and_after": {"adsorbate C (which had bonds to 1 C, 1 H and 2 Co)": [-0.32, -0.38], "surface Ir": [-0.06, 0.09], "adsorbate C (which had bonds to 1 Co and 1 O)": [1.04, 0.87], "surface Ir (which had 1 O among its neighbours)": [0.23, 0.3]}}, "dipole_of_the_free_adsorbate_debye": 2.81, "work_function_clean_and_covered_eV": [5.76, 4.98], "d_band_centre_of_the_clean_site_from_the_fermi_level_eV": {"Ir": -2.27}, "other_relaxed_structures": [{"binding": "1 of its C is bonded to 1 Ir of the surface. Within the adsorbate 1 Co–H bond formed.", "closest_bonds": ["adsorbate C (which had bonds to 1 C, 1 H and 2 Co) to surface Ir, 2.07 Å"], "energy_from_the_same_zero_eV": -1.56}, {"binding": "Its H is near enough to the surface's Ir for a long or partial bond.", "closest_bonds": ["adsorbate H (which had bonds to 1 C) to surface Ir, 2.11 Å"], "energy_from_the_same_zero_eV": -1.36}, {"binding": "1 of its C is bonded to 1 O of the surface; 1 of its O is bonded to 1 Ir of the surface. Within the slab 2 Ir–O bonds opened.", "closest_bonds": ["adsorbate C (which had bonds to 1 Co and 1 O) to surface O (which had bonds to 3 Ir), 1.26 Å", "adsorbate O (which had bonds to 1 C) to surface Ir, 2.09 Å"], "energy_from_the_same_zero_eV": -1.31}], "structure": {"about": "In Å, from the slab's nearest atom, with z along the outward normal.", "cell_ang": [[10.844, 0.0, 0.0], [-5.422, 9.391, 0.0], [0.0, 0.0, 32.0]], "adsorbate": ["C -0.87 -2.85 3.99", "C -1.10 -1.34 4.08", "C -2.51 -1.00 3.56", "C -1.01 -0.95 5.56", "C -0.11 -0.55 3.24", "C 0.08 -0.05 2.01", "Co 1.86 -0.90 2.58", "C 2.33 -1.36 4.19", "O 2.67 -1.71 5.22", "C 3.56 -0.43 2.04", "O 4.67 -0.21 2.41", "C 2.09 -2.68 2.03", "O 2.39 -3.71 2.54", "Co 0.64 1.28 3.58", "C -0.90 2.19 3.84", "O -1.82 2.83 4.06", "C 1.23 1.07 5.24", "O 1.62 1.06 6.32", "C 1.75 2.66 3.29", "O 2.40 3.59 3.24", "H -1.58 -3.35 4.66", "H 0.14 -3.12 4.30", "H -1.03 -3.23 2.98", "H -2.63 -1.34 2.53", "H -3.25 -1.50 4.18", "H -2.71 0.07 3.58", "H -0.03 -1.18 5.98", "H -1.23 0.11 5.71", "H -1.75 -1.52 6.12", "H 0.34 1.20 2.02"], "nearest_atoms_of_the_slab": ["Ir 0.00 0.00 0.00", "Ir 1.48 -2.36 0.11", "Ir 2.78 -0.07 0.14", "O -0.14 -3.20 1.07", "O 2.73 1.75 1.08", "Ir 1.27 2.44 -0.11", "Ir 5.46 0.02 -0.15", "O -2.71 1.59 1.13", "Ir 2.73 -4.71 -0.15", "Ir -1.30 2.40 -0.09", "Ir -2.71 -0.05 -0.10", "Ir 4.10 -2.35 -0.13", "Ir -1.47 -2.29 -0.11", "Ir -4.03 -2.31 -0.09", "O 5.47 -3.14 1.18", "Ir 2.71 4.71 -0.17", "Ir 0.00 -4.78 -0.10", "Ir 4.16 2.43 -0.11"]}}, "as_the_other_functionals_relaxed_it": {"rev-vdW-DF2": {"lattice_longer_by_percent": 0.6, "bond_from_its_C_to_Ir_ang": 2.02}, "vdW-DF2": {"lattice_longer_by_percent": 4.0, "bond_from_its_C_to_Ir_ang": 2.11}}, "orbital_levels_from_the_vacuum_eV": {"about": "An empty level within 1.2 eV of the vacuum is left out.", "r²SCAN+rVV10": {"free_adsorbate": {"highest_filled": -6.08, "lowest_empty": -3.33}}}, "runs_below": "They are those on the slab with its adsorbate, and any that ran out of memory. The references' had like inputs, and are left out with their warnings. The first steps were stopped after six on purpose, which the DFT code can call a failure.", "run_times": ["relaxations with a learned potential, and not DFT (98 atoms): 42 s on one shared H100.", "search for poses with the learned potential PET-MAD-S 1.6.0 and D3, 2 runs (98 atoms): 1,454 to 1,862 s each on 16 vCPUs (AMD EPYC).", "r²SCAN+rVV10 first steps from several poses in the DFT code, 4 runs (98 atoms): 917 to 1,307 s each on 8 vCPUs (AMD EPYC, Intel Xeon).", "r²SCAN+rVV10 relaxation, 6 runs (98 atoms): 302 to 2,150 s each on 8 vCPUs (AMD EPYC, Intel Xeon).", "r²SCAN+rVV10 single point, 5 runs (98 atoms): 326 to 2,330 s each on 16 vCPUs (AMD EPYC, Intel Xeon).", "rev-vdW-DF2 relaxation, 2 runs (98 atoms): 499 to 1,173 s each on 8 vCPUs (AMD EPYC, Intel Xeon).", "rev-vdW-DF2 single point, 2 runs (98 atoms): 133 to 163 s each on 16 vCPUs (Intel Xeon).", "vdW-DF2 relaxation, 2 runs (98 atoms): 531 to 1,389 s each on 8 vCPUs (AMD EPYC, Intel Xeon).", "vdW-DF2 single point, 2 runs (98 atoms): 74 to 269 s each on 16 vCPUs (AMD EPYC, Intel Xeon)."]}